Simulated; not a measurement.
{"formula": "Ce2Co3Ge5", "space_group": "Ibam", "property": "orbital make-up of the electronic states", "method": {"name": "r²SCAN, with Löwdin's projections of the states", "program": "our DFT code", "known_error": "In our tests on 61 crystals, our DFT code and VASP agreed within 0.05 eV on a centre and 1 point on a share nine times in ten, but another choice of orbitals often changes a share by 10 to 60% of itself, and typically moves a centre by 0.1 eV, or by 0.3 for an early metal's d and 0.7 for a metal's p."}, "notes": ["Our DFT code projects the states on free atoms' orbitals, made orthogonal by Löwdin's method, and our own script averages over energy, so counts and shares are approximate.", "A shell's centre is the mean energy of the middle 80% of its filled states, over all its element's atoms, and its marks are the means around their 10% and 90% points. Its count includes its share of the bonds, so a formally empty shell has one too.", "Energies are from the Fermi level, and states are counted down to −12 eV, or −17 for Ce 5d, Ge 4s and Ge 4p. A shell may have gaps between its marks, so its centre is a mean and needn't be a level. Weight in a distant band can pull a mark far out, and the centre too.", "Densities of states are of both spins, and are converged to about 5%, except beside narrow peaks and in dips. Those at the Fermi level are averaged over about 0.1 eV, so beside a steep edge they take in its tail.", "The rest of the states lies in shells that aren't named, such as most elements' outer s, or in no orbital, as between the atoms. Most metals' empty p shells aren't projected on, so their neighbours' counts and shares take in part of that weight.", "The d shell of Ce is wide enough to take in part of the neighbours' states, so its weight in the filled states and at the Fermi level can be too high.", "These states are calculated without spin–orbit coupling, which would split Ce 4f.", "The remaining notes are on the crystal's structure and ground state.", "r²SCAN leaves the 4f electron of trivalent Ce at the Fermi level, which can make an insulator a metal. A partly filled 4f shell has several states in r²SCAN, and a calculation can end in one that is up to 0.1 eV per atom above the lowest. r²SCAN puts the magnetic metals Cr, Fe and Co too low in energy beside many of their compounds, so one that has been made can seem unstable, most of all where that element is among its competing phases.", "r²SCAN can give a metal moments that are too large, or that the real one lacks, and can choose the wrong order."], "caution": "The crystal's structure or ground state is in some doubt; see the notes after the results.", "structure": {"cell": {"a": 9.715, "b": 11.713, "c": 5.88}, "sites": [["Ce", "8j", 0.2381, 0.3672, 0], ["Co", "4a", 0, 0, 0.25], ["Co", "8j", 0.1105, 0.6365, 0], ["Ge", "4b", 0.5, 0, 0.25], ["Ge", "8g", 0, 0.2365, 0.25], ["Ge", "8j", 0.1555, 0.1001, 0]], "relaxed_in": "r²SCAN", "starting_structure": "a calculated one from the Materials Project"}, "values": {"filled_shells": {"Ce 5d": {"electrons_per_atom": 2.5, "centre_eV": -2.98, "lower_mark_eV": -8.7, "upper_mark_eV": -0.6}, "Ce 4f": {"electrons_per_atom": 1.1, "centre_eV": -0.61, "lower_mark_eV": -2.4, "upper_mark_eV": -0.1}, "Co 3d": {"electrons_per_atom": 7.9, "centre_eV": -1.74, "lower_mark_eV": -3.4, "upper_mark_eV": -0.7}, "Ge 4s": {"electrons_per_atom": 1.3, "centre_eV": -8.84, "lower_mark_eV": -11.3, "upper_mark_eV": -4.6}, "Ge 4p": {"electrons_per_atom": 2.7, "centre_eV": -3.34, "lower_mark_eV": -7.2, "upper_mark_eV": -1.0}}, "states_at_the_fermi_level_per_eV_per_atom": 0.67, "mean_states_per_eV_per_atom_in_ranges_from_the_fermi_level": {"−1.5 to 0 eV": 1.16, "−0.3 to 0 eV": 0.72, "0 to 0.3 eV": 0.78, "0 to 1.5 eV": 1.9}, "shares_at_the_fermi_level_percent": {"Ce 4f": 62, "Co 3d": 18, "Ge 4p": 10, "Ce 5d": 7, "Ge 4s": 1, "the rest": 2}, "states_at_the_fermi_level_per_eV_per_atom_of_its_element": {"Ce 5d": 0.23, "Ce 4f": 2.07, "Co 3d": 0.39, "Ge 4s": 0.014, "Ge 4p": 0.13}}, "ground_state": {"method": "r²SCAN", "program": "our DFT code", "energy_above_hull_meV_per_atom": 2, "magnetic_order": "ferrimagnetic", "kind_of_order_is_decided_in_this_method": false}, "notes_on_the_results": {"notes": ["Within 1.5 eV of the Fermi level the density of states, per eV and atom and averaged over about 0.1 eV, is highest (2.86) at +1.20 eV. It stays above half of that from +0.38 to +1.43 eV. Within 1.5 eV of the Fermi level it is lowest (0.65) at −0.05 eV.", "The remaining notes are on the crystal's structure and ground state.", "The magnetic order is undecided, since the lowest states are too close to rank with confidence.", "In its magnetic order, a distortion shifts atoms by up to 0.01 Å, which is averaged out in the structure that is given."]}, "run_times": {"this_property": ["Our DFT code, r²SCAN single point with density of states, with its SCF unconverged (20 atoms, 7×7×7 k-mesh, 13×13×13 k-mesh for the density of states, spin-polarised): 13 min on 16 vCPUs (AMD EPYC).", "Our DFT code, r²SCAN single point with density of states (20 atoms, 7×7×7 k-mesh, 13×13×13 k-mesh for the density of states, spin-polarised): 21 min on 32 vCPUs (AMD EPYC).", "Together these used 14 vCPU-hours."]}}